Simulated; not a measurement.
{"film": "amorphous In–Ga–Zn oxide (In:Ga:Zn = 1:1:4)", "defect": "an oxygen vacancy", "method": "Plane-wave PAW DFT in VASP 6.6.1, with the potentials In_d, Ga_d_GW, Zn, O and H, at 450 eV, in a periodic amorphous cell of about 72 metal atoms, made self-consistent at the one k-point (¼, ¼, ¼). Each run begins with a rough one in PBEsol, which in a charged cell gives a BRMIX warning, as it starts from neutral atoms. Every run is a single point at a structure that r²SCAN relaxed in our DFT code, in a cell that a learned potential had quenched. A defect's structure is a minimum from a search about one site. It needn't be the lowest there, nor its charge the stable one. The cell has one defect for about 100 O, and a uniform background cancels any charge. Its O are matched to the perfect film's by the least movement, which also names any vacant site, and a distance from the defect is from the nearest of that site and its H. The O K edge is the absorption of X-rays by one O's 1s electron, in the dipole approximation, as the mean of three polarisations. The cell is made self-consistent, without spin, with a whole 1s electron or half of one taken from that O and from the cell, in the meta-GGA r²SCAN or LAK. With that density held, the empty levels are found at four special k-points. A line's energy is its level, plus the cost in total energy of the whole hole in the same functional, plus one constant for each method, which puts crystalline ZnO's highest peak at 537.6 eV, the median of seven published spectra, which span 1.1 eV. Lines are Gaussians, 1 eV wide at half height, and there are no vibrations or excitations of a second electron. Everything is for 528 to 548 eV. The edge is where the cross-section first reaches 0.25 Mb, the mean energy is weighted by it, and a peak is a maximum that stands out by 3% of the highest. An initial-state shift is the depth of r²SCAN's 1s level with no hole, less the mean in the perfect cell. For that, the levels of the half of the atoms that lie furthest from the defect are aligned with the perfect cell's. The O is the hydroxyl's, or at a vacancy the one within 4 Å whose level the vacancy changes most, up or down. It's compared with the O at the same site of the perfect film. A film's spectrum would be the mean over all its O. In, Ga and Zn count as bonded to O within 2.65, 2.35 and 2.5 Å, and to H within 2.45, 2.2 and 2.25, and H to O within 1.3.", "film's_making": "The film is modelled by 6 cubic, periodic and stoichiometric cells of 156 atoms, with no surface and no hydrogen of their own. A learned potential cooled each from a melt, at 10 K/ps from 1,900 to 700 K, at no pressure. 2 more of this film's cells were dropped for beginning to crystallise. r²SCAN relaxed the cells to zero pressure, though a cube keeps a shear stress of about 1 GPa, and aged them: it put a vacancy (neutral, and +2) or a proton at each O, or a hydride beside each metal atom, relaxed, undid that and relaxed again, and kept any form that was over 0.04 eV lower with no O–O or metal–metal bond. A wider search can still find lower ones. A sputtered or ALD film isn't made so, and its structure may differ.", "known_errors": "At three sites in r²SCAN with a whole hole, a 3×3×3 mesh in place of the four k-points changed the cross-section by 1% on average, and moved the edge and peaks by at most 0.1 eV, though a faint peak can come or go. No larger cell was tried, and no second code has repeated a spectrum.", "lab_check": "Six measured peaks of crystalline β-Ga₂O₃, In₂O₃ and Mg(OH)₂ were compared with our nearest ones. On the scale that we had fixed beforehand, from the highest peaks of ZnO and MgO, r²SCAN's with a whole hole were 1.0 eV off on average, or 30% of the peaks' spacing, which misses our bar of 15%. That matched different peaks of MgO, so after seeing the spectra we set the scale here on ZnO alone. On it the miss is 0.5 eV (15%) with a whole hole in either functional, which is no fresh test. Half a hole does as well on the oxides, but gives no separate first peak in the hydroxide. The heights weren't checked, and we found no measured spectrum of a film like these or of a defect.", "series": "O K edges: oxygen vacancies in amorphous In–Ga–Zn oxide (In:Ga:Zn = 1:1:4)", "cell": {"name": "cell 3, site 128", "atoms_with_no_defect": "In12 Ga12 Zn48 O84", "side_Å": 12.46, "film's_density_g/cm³": 5.7}, "charge": "0", "metals_about_the_vacant_site_in_the_perfect_film": "InZn3", "atoms_within_4_Å_of_the_defect_or_described_below,_by_their_numbers_in_this_cell,_xyz_in_Å": "the vacant site: 0.00 0.00 0.00; Zn 62: 1.29 0.81 0.10; Zn 44: -1.06 0.92 -0.93; Zn 39: 0.77 -1.19 -1.16; In 0: 0.01 -1.28 1.90; O 97: 1.76 -1.92 0.54; O 102: -1.63 2.08 0.54; O 75: -2.46 -0.36 -1.39; O 110: -2.03 -0.33 2.12; O 107: 0.78 0.40 2.85; O 118: 1.76 2.49 -0.74; O 76: -0.37 -2.55 -1.86; O 94: -1.10 -2.78 1.10; O 125: 3.03 0.58 1.12; Zn 32: -2.97 -1.36 0.45; O 104: -0.73 1.99 -2.61; Ga 23: -2.03 1.56 2.25; O 131: 1.64 -0.83 -2.91; Ga 19: -2.07 -1.87 -2.45; Zn 57: 3.67 -1.23 0.56; Zn 51: 2.60 -0.30 2.92", "O": "atom 118", "is": "the most changed O within 4 Å", "neighbours_(and_how_many_O_each_metal_has)": "Zn at 1.93 Å (2 O), Zn at 2.05 Å (4 O), In at 2.14 Å (5 O), In at 2.15 Å (5 O)", "from_the_defect_Å": 3.14, "in_the_perfect_film": "Zn at 2.01 Å (4 O), In at 2.10 Å (5 O), Zn at 2.10 Å (5 O), In at 2.17 Å (5 O)", "moved_from_there_Å": 0.05, "initial-state_shift_in_r²SCAN_eV": 0.3, "of_which_the_change_from_the_perfect_film_eV": 0.52, "absorption_in_the_perfect_film": {"cross-section_in_Mb_at_every_0.5_eV_from_528_eV": {"r²SCAN, whole hole": "0.00 0.00 0.00 0.00 0.01 0.05 0.14 0.31 0.52 0.67 0.73 0.64 0.65 0.72 0.76 0.79 0.79 0.76 0.70 0.65 0.65 0.71 0.68 0.66 0.71 0.73 0.61 0.50 0.45 0.42 0.39 0.41 0.40 0.41 0.43 0.41 0.36 0.33 0.33 0.32 0.30", "r²SCAN, half a hole": "0.00 0.00 0.00 0.01 0.04 0.11 0.20 0.34 0.50 0.71 0.75 0.68 0.69 0.78 0.87 0.90 0.90 0.83 0.76 0.70 0.76 0.81 0.80 0.85 0.95 0.92 0.78 0.67 0.59 0.53 0.52 0.49 0.50 0.53 0.52 0.47 0.42 0.40 0.40 0.38 0.34", "LAK, whole hole": "0.00 0.00 0.00 0.00 0.02 0.06 0.15 0.32 0.52 0.67 0.72 0.61 0.64 0.72 0.77 0.79 0.77 0.71 0.66 0.64 0.65 0.69 0.64 0.62 0.67 0.69 0.58 0.49 0.45 0.41 0.39 0.40 0.40 0.42 0.43 0.40 0.34 0.31 0.32 0.31 0.29"}, "peaks_in_eV_(and_Mb)": {"r²SCAN, whole hole": "532.9 (0.73), 535.8 (0.79), 538.6 (0.71), 540.3 (0.74), 545.0 (0.43)", "r²SCAN, half a hole": "532.8 (0.76), 535.7 (0.91), 540.1 (0.96), 544.6 (0.53)", "LAK, whole hole": "532.8 (0.73), 535.4 (0.79), 538.4 (0.69), 540.3 (0.70), 544.9 (0.43)"}, "edge_eV": {"r²SCAN, whole hole": 531.36, "r²SCAN, half a hole": 531.2, "LAK, whole hole": 531.32}, "mean_energy_eV": {"r²SCAN, whole hole": 538.6, "r²SCAN, half a hole": 538.8, "LAK, whole hole": 538.56}}, "absorption_with_the_defect": {"cross-section_in_Mb_at_every_0.5_eV_from_528_eV": {"r²SCAN, whole hole": "0.00 0.00 0.00 0.00 0.00 0.01 0.07 0.22 0.49 0.69 0.76 0.80 0.76 0.62 0.55 0.62 0.66 0.68 0.73 0.74 0.81 0.86 0.81 0.69 0.63 0.65 0.62 0.54 0.45 0.39 0.35 0.33 0.32 0.32 0.38 0.43 0.43 0.40 0.39 0.37 0.35", "r²SCAN, half a hole": "0.00 0.00 0.00 0.00 0.02 0.06 0.13 0.28 0.52 0.72 0.85 0.89 0.78 0.65 0.68 0.71 0.71 0.74 0.74 0.79 0.91 1.00 0.94 0.87 0.86 0.83 0.77 0.69 0.61 0.51 0.43 0.39 0.37 0.42 0.49 0.51 0.48 0.46 0.44 0.42 0.40", "LAK, whole hole": "0.00 0.00 0.00 0.00 0.00 0.02 0.08 0.26 0.53 0.67 0.73 0.77 0.73 0.59 0.55 0.62 0.64 0.66 0.68 0.70 0.79 0.84 0.78 0.66 0.60 0.61 0.59 0.53 0.44 0.38 0.34 0.32 0.32 0.32 0.38 0.43 0.41 0.38 0.37 0.35 0.34"}, "peaks_in_eV_(and_Mb)": {"r²SCAN, whole hole": "533.6 (0.80), 538.5 (0.86), 545.6 (0.43)", "r²SCAN, half a hole": "533.4 (0.89), 538.5 (1.00), 545.4 (0.51)", "LAK, whole hole": "533.6 (0.77), 538.5 (0.84), 545.5 (0.43)"}, "edge_eV": {"r²SCAN, whole hole": 531.57, "r²SCAN, half a hole": 531.42, "LAK, whole hole": 531.48}, "mean_energy_eV": {"r²SCAN, whole hole": 538.73, "r²SCAN, half a hole": 538.86, "LAK, whole hole": 538.69}}, "change_from_the_perfect_film_eV": {"edge": {"r²SCAN, whole hole": 0.21, "r²SCAN, half a hole": 0.22, "LAK, whole hole": 0.16}, "mean energy": {"r²SCAN, whole hole": 0.13, "r²SCAN, half a hole": 0.06, "LAK, whole hole": 0.13}}, "run_times": ["r²SCAN ground state, with core levels and field gradients, in VASP, 2 runs (155 to 156 atoms): 456 to 847 s each on 16 vCPUs (AMD EPYC).", "r²SCAN single point with a core hole, and its absorption at that density, in VASP, 2 runs (155 to 156 atoms): 1,619 to 1,730 s each on 16 vCPUs (AMD EPYC).", "r²SCAN single point with half a core hole, and its absorption at that density, in VASP, 2 runs (155 to 156 atoms): 1,606 to 1,790 s each on 16 vCPUs (AMD EPYC).", "LAK single point with a core hole, and its absorption at that density, in VASP, 2 runs (155 to 156 atoms): 1,136 to 3,059 s each on 16 vCPUs (AMD EPYC, Intel Xeon).", "LAK ground state, with core levels and field gradients, in VASP, 2 runs (155 to 156 atoms): 666 to 704 s each on 16 vCPUs (AMD EPYC)."]}